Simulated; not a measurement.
{"formula": "Nb6NiCu", "space_group": "I4/mmm", "property": "electric field gradients and quadrupole couplings", "method": {"name": "r²SCAN", "program": "our DFT code", "known_error": "In our tests on 74 crystals, none a known magnet or with a U, 83 quadrupole couplings lay typically 10% from the measured ones, but small ones can be far off, and in four salts with nearly degenerate d orbitals Fe's Mössbauer splittings were mostly 1.6 to 3 times too large."}, "notes": ["The gradients are for atoms at rest. Vzz is the tensor's principal value of largest size. A coupling is the size of eQVzz/h, for the isotope's tabulated quadrupole moment Q (Stone, IAEA, INDC(NDS)-0833, 2021). A site's number counts its element's sites in the structure's order.", "The gradient at Ni is less sure than the known error says. In our repeats of gradients over 0.3 × 10²¹ V/m² that passed our other checks, our DFT code's and VASP's sizes differed by over a quarter at 17 of 48 sites of Ni and 12 of 44 of Ir, against 4% of all others.", "The gradients are those of the magnetic state, whose order, uneven filling of the orbitals or slight distortion can give a site a gradient or an asymmetry that the structure's symmetry forbids. Where it makes a site's atoms differ, the largest is given. An NQR line leaves out the hyperfine field of that order, which would split it."], "caution": "Some of these results are doubtful; see the notes after them.", "structure": {"cell": {"a": 4.665, "c": 12.006}, "sites": [["Nb", "4e", 0, 0, 0.251], ["Nb", "8g", 0, 0.5, 0.1204], ["Ni", "2a", 0, 0, 0], ["Cu", "2b", 0, 0, 0.5]], "relaxed_in": "r²SCAN", "starting_structure": "a calculated one from the Alexandria database"}, "values": {"sites": {"Nb1": {"Vzz_1e21_V_per_m2": 4.57, "asymmetry": 0.0, "isotope": "93Nb", "quadrupole_coupling_size_MHz": 35.3, "highest_NQR_line_MHz": 5.89}, "Nb2": {"Vzz_1e21_V_per_m2": 6.87, "asymmetry": 0.08, "isotope": "93Nb", "quadrupole_coupling_size_MHz": 53.2, "highest_NQR_line_MHz": 8.86}, "Ni": {"Vzz_1e21_V_per_m2": 1.08, "asymmetry": 0.0, "isotope": "61Ni", "quadrupole_coupling_size_MHz": 4.24, "highest_NQR_line_MHz": 2.12}, "Cu": {"Vzz_1e21_V_per_m2": -1.36, "asymmetry": 0.0, "Vzz_axis": "along c (towards a neighbouring Nb)", "isotope": "63Cu", "quadrupole_coupling_size_MHz": 7.24, "highest_NQR_line_MHz": 3.62}}}, "ground_state": {"method": "r²SCAN", "program": "our DFT code", "energy_above_hull_meV_per_atom": 95, "magnetic_order": "antiferromagnetic", "kind_of_order_is_decided_in_this_method": false}, "notes_on_the_results": {"notes": ["At Cu, a coarser mesh of k-points changes the gradient by 7%.", "By Löwdin's projections, Cu's d orbitals hold 9.62 electrons, and dxy + dx²−y² − (dxz + dyz)/2 − dz² is +0.03, with z along the axis of Vzz. These counts move charge from anions to cations, so they compare only between sites with like neighbours, and to about 0.03 electron. A positive imbalance makes Vzz more positive, but uneven p orbitals, which aren't counted, often outweigh it.", "At Nb1, Nb2 and Ni, a coarser mesh of k-points may change the gradient by up to a quarter, or by 0.04 × 10²¹ V/m² where it is small.", "The remaining notes are on the crystal's structure and ground state.", "The magnetic order is undecided, since the lowest states are too close to rank with confidence. Only some starts reach its moments, and DFT often gives such a metal moments that the real one lacks, so this one's may not be real."]}, "run_times": {"this_property": ["Our DFT code, r²SCAN single point with electric field gradients, 2 runs (16 atoms, spin-polarised): 27 s (324 k-points) and 65 s (726 k-points) on 16 vCPUs (AMD EPYC).", "Our DFT code, r²SCAN single point (16 atoms, 392 k-points, spin-polarised): 53 s on 16 vCPUs (AMD EPYC).", "Together these used 39 vCPU-minutes."]}}